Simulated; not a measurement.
{"formula": "BaI2", "space_group": "Pnma", "property": "relaxed structure and ground state", "method": {"name": "PBE0", "program": "dft", "in_general": "The crystal is relaxed with density functional theory in a plane-wave PAW code, using PBE0, a hybrid functional with a quarter of exact exchange, with spin. DFT starts from a learned potential's guess (PET-MAD or PET-OMat) where that lies near the starting structure, and from the starting structure too where the guess goes far. A few collinear magnetic orders are tried wherever a moment survives, and the relaxation keeps the starting symmetry unless such an order lowers it. All this is at 0 K, for perfectly ordered crystals, without zero-point energy, spin–orbit coupling, a Hubbard U or long-range dispersion forces. Here r²SCAN relaxes each crystal first and searches its magnetic orders. PBE0 then relaxes it again on a coarser k-mesh, and its energy is corrected to the usual mesh by the change that r²SCAN shows between the two. In HSE06, where we tested it, that leaves an error of about 2 meV per atom in an insulator, and up to 20 in a metal. Where both functionals give a crystal no moments and a gap of over 0.15 eV, and r²SCAN shows that the coarser mesh displaces its structure, that is corrected in the same way.", "caveats": ["Spin–orbit coupling, which is left out, may narrow this gap. In our tests on 207 iodides, pooled over methods from PBE and r²SCAN to hybrids and G₀W₀, it took 0.2 eV off the gap in the median, and up to 0.5."]}, "values": {"volume_Å3_per_atom": 43.3, "density_g_per_cm3": 5.0, "formation_energy_eV_per_atom": -2.049, "band_gap_eV": 5.1, "least_direct_gap_eV": 5.12, "magnetic_order": "none"}, "structure": {"cell": {"a": 8.927, "b": 5.403, "c": 10.773}, "sites": [["Ba", "4c", 0.2432, 0.25, 0.111], ["I", "4c", 0.0197, 0.25, 0.8356], ["I", "4c", 0.1419, 0.25, 0.4252]], "relaxed_in": "PBE0", "starting_structure": "a measured one from the Crystallography Open Database", "before_relaxation": {"space_group": "Pnma", "cell": {"a": 8.922, "b": 5.304, "c": 10.695}, "sites": [["Ba", "4c", 0.2366, 0.25, 0.1215], ["I", "4c", 0.029, 0.25, 0.8387], ["I", "4c", 0.1393, 0.25, 0.4265]]}}, "measured": ["Measured at an unlisted temperature: a = 8.922 Å, b = 5.304 Å and c = 10.695 Å (Brackett et al., Journal of Physical Chemistry 67, 2132, 1963; COD 1527184). The relaxed volume is 2.7% larger. In the measured cell, the relaxed fractional coordinates put every atom within 0.13 Å of its measured place."], "notes_on_the_results": {"notes": ["Relaxed BaI₂: space group Pnma, 12 atoms in the primitive cell, 43.30 Å³ per atom, 5.00 g/cm³", "Neighbours: Ba has 9 I (7 at 3.50 to 3.62 and 2 at 4.20 Å). I1 has 5 Ba (1 at 3.58, 2 at 3.62 and 2 at 4.20 Å). I2 has 4 Ba (1 at 3.50, 2 at 3.52 and 1 at 3.58 Å).", "Formation energy: −2.049 eV per atom, from bcc Ba (space group Im-3m) and solid I₂ (space group Cmce).", "Magnetism: no moments.", "r²SCAN had relaxed the crystal to 43.21 Å³ per atom.", "Band gap (PBE0): 5.10 eV, indirect, from a point near k = (0.33, 0.2, 0) to Γ. The least direct gap is 5.12 eV, at Γ. Spin–orbit coupling, which is left out, may narrow this gap. In our tests on 207 iodides, pooled over methods from PBE and r²SCAN to hybrids and G₀W₀, it took 0.2 eV off the gap in the median, and up to 0.5. On this structure r²SCAN's gap is 3.92 eV, and its least direct gap is 3.94 eV. Here k is in the reciprocal axes of the conventional cell."]}, "run_times": {"this_calculation": ["r²SCAN single point, 3 runs (12 atoms): from 7 s (8 k-points) to 16 s (90 k-points) on 4 vCPUs (AMD EPYC), summing to 39 s.", "r²SCAN relaxation (12 atoms, 24 k-points, 6 steps): 28 s on 4 vCPUs (AMD EPYC).", "r²SCAN relaxation (12 atoms, 90 k-points, 2 steps): 6 s on 16 vCPUs (AMD EPYC).", "PBE0 relaxation (12 atoms, 8 k-points, 5 steps): 37 s on 16 vCPUs (AMD EPYC).", "r²SCAN single point with band energies (12 atoms, 24 k-points, bands at 59 k-points): 11 s on 16 vCPUs (AMD EPYC).", "r²SCAN single point with band energies (12 atoms, 24 k-points, bands at 14 k-points): 12 s on 4 vCPUs (AMD EPYC).", "PBE0 single point with band energies (12 atoms, 18 k-points, bands at 1 k-point): 26 s on 16 vCPUs (AMD EPYC).", "Together these used 27 vCPU-minutes."]}}